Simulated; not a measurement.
{"formula": "KCu3S2", "space_group": "C2/m", "property": "the gap in a hybrid that is tuned to an exact condition in this crystal", "method": {"name": "an optimally tuned hybrid, starting from the crystal as relaxed in r²SCAN", "program": "Our DFT code; Quantum ESPRESSO 7.5 and the patched development version 8.0dev_s227 for the tuning; Wannier90 4.0.3", "run_in": "an optimally tuned hybrid with spin–orbit coupling", "in_general": "It is a PBE-based variant of Wing et al.'s hybrid (arXiv:2012.03278). Exact exchange has a share 1/ε∞ at long range. At short range it is tuned until removing an electron from a valence Wannier function costs its level's depth. Elements beyond Ni bring spin–orbit coupling. On 16 simple solids' measured cells, ours missed measured gaps by 0.13 eV on average, 0.4 at worst, allowing for omitted zero-point motion. Quantum ESPRESSO gives the energies, Wannier90 the function, pydefect the images' term and our DFT code the bands. Our own scripts find the share and the function's level and spread, and take spin–orbit coupling and off-mesh edges from a simpler hybrid.", "caveats": ["With r²SCAN's permittivity in place of a hybrid's, this version's gaps lay 0.1 eV under the published method's on average in 16 solids, and 0.3 eV under at most."]}, "notes": ["The crystal as relaxed in r²SCAN was calculated, with no atom moved, in a hybrid based on PBE whose share of exact exchange changes smoothly with the distance between electrons, from one value to another, and is half-way at 1.3 Å. That distance, set by a range parameter of 0.2 per bohr, is held fixed. Quantum ESPRESSO and Wannier90 tuned the share, and our DFT code gave the bands."], "caution": "Some of these results are doubtful; see the notes after them.", "values": {"band_gap_by_the_optimally_tuned_hybrid_in_eV": 1.75, "excess_of_the_least_direct_gap_over_the_band_gap_by_the_optimally_tuned_hybrid_in_eV": 0.08, "tuned_share_of_exact_exchange_at_short_range_in_%": 25, "spread_of_the_Wannier_function_that_it's_tuned_on_in_Å²": 0.57}, "structure": {"cell": {"a": 14.52, "b": 3.869, "c": 8.246, "beta": 113.04}, "sites": [["K", "4i", 0.1338, 0, 0.0434], ["Cu", "4i", 0.0649, 0, 0.4115], ["Cu", "4i", 0.31, 0, 0.5799], ["Cu", "4i", 0.4061, 0, 0.3614], ["S", "4i", 0.1935, 0, 0.691], ["S", "4i", 0.4774, 0, 0.7589]], "relaxed_in": "r²SCAN", "starting_structure": "a measured one from the Crystallography Open Database"}, "notes_on_the_results": {"notes": ["At long range the share is 13.9%, the inverse of the electronic permittivity, which by perturbation theory in r²SCAN is 7.19, the mean of the principal values 5.23, 8.14 and 8.19. One share is a rough description of screening that differs so much by direction.", "The share at short range was tuned on a Wannier function of the topmost isolated valence bands (21 per formula unit). Of the functions nearest to Cu, which make up 45% of the levels near the valence top, it had the highest mean level in a first trial. Its centre is at Cu, and its spread is 0.57 Å². The functions nearest to S make up 55%, and tuning on one of them could move the gap by a few tenths of an eV or more.", "In exact theory, taking an electron out of the highest filled level costs just that level's depth. A solid's bands are too spread out to show whether a hybrid obeys this, so it is asked of the function. In a cell of 72 atoms, with 0.27 eV added for the hole's periodic images, taking the electron out cost 0.19 eV more than the depth at a share of 22%, and 0.06 eV less than the depth at a share of 26%. A straight line through those gives the tuned share, 25.0%. An error of a tenth in the images' term would move that by 0.4 points.", "Band gap in the tuned hybrid, with spin–orbit coupling: 1.75 eV, indirect, from the zone-boundary point k = (1, 0, −0.5) to Γ. The least direct gap is 1.84 eV, at Γ. Without the coupling the band gap is 1.76 eV. The change that the coupling makes was found on a coarser k-mesh. Here k is in the reciprocal axes of the conventional cell."]}, "run_times": {"this_calculation": ["Our DFT code, r²SCAN DFPT permittivity and Born charges with their ground state (12 atoms, 108 k-points, 450-point k-mesh for the density and further k-points of its own for the field's response): 3.0 min on 16 vCPUs (AMD EPYC).", "pydefect, image-charge correction: 2 s on 4 vCPUs (AMD EPYC).", "Our DFT code, PBE-based global hybrid single point, 2 runs (12 atoms): 32 s (36 k-points) and 3.0 min (80 k-points) on 16 vCPUs (Intel Xeon).", "Our DFT code, PBE-based global hybrid single point with band energies, 2 runs (12 atoms, bands at 3 k-points): 54 s (36 k-points) and 2.2 min (80 k-points) on 16 vCPUs (Intel Xeon).", "Our DFT code, range-separated hybrid single point, 2 runs (12 atoms): 49 s (36 k-points) and 68 s (80 k-points) on 16 vCPUs.", "Our DFT code, r²SCAN+SOC single point with band energies (12 atoms, 60 k-points, with a search for the band edges over many further k-points): 11 s on 16 vCPUs (AMD EPYC).", "Our DFT code, PBE-based global hybrid+SOC single point with band energies (12 atoms, 36 k-points, bands at 1 k-point): 4.1 min on 32 vCPUs (Intel Xeon)."]}}